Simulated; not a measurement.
{"formula": "La2MgGa4Al3", "space_group": "P-4m2", "property": "orbital make-up of the electronic states", "method": {"name": "r²SCAN, with Löwdin's projections of the states", "program": "our DFT code", "known_error": "In our tests on 61 crystals, our DFT code and VASP agreed within 0.05 eV on a centre and 1 point on a share nine times in ten, but another choice of orbitals often changes a share by 10 to 60% of itself, and typically moves a centre by 0.1 eV, or by 0.3 for an early metal's d and 0.7 for a metal's p."}, "notes": ["Our DFT code projects the states on free atoms' orbitals, made orthogonal by Löwdin's method, and our own script averages over energy, so counts and shares are approximate.", "A shell's centre is the mean energy of the middle 80% of its filled states, over all its element's atoms, and its marks are the means around their 10% and 90% points. Its count includes its share of the bonds, so a formally empty shell has one too.", "Energies are from the Fermi level, and states are counted down to −12 eV, or −17 for La 5d, Ga 4s, Ga 4p and Al 3p. A shell may have gaps between its marks, so its centre is a mean and needn't be a level. Weight in a distant band can pull a mark far out, and the centre too.", "Densities of states are of both spins, and are converged to about 5%, except beside narrow peaks and in dips. Those at the Fermi level are averaged over about 0.1 eV, so beside a steep edge they take in its tail.", "The rest of the states lies in shells that aren't named, such as most elements' outer s, or in no orbital, as between the atoms. Most metals' empty p shells aren't projected on, so their neighbours' counts and shares take in part of that weight.", "The d shell of La is wide enough to take in part of the neighbours' states, so its weight in the filled states and at the Fermi level can be too high.", "The f shell of La is empty in the free atom, so its count is mixed in from other states, and its weight in the filled states and at the Fermi level depends much on the projection."], "values": {"filled_shells": {"La 5d": {"electrons_per_atom": 2.2, "centre_eV": -2.63, "lower_mark_eV": -7.1, "upper_mark_eV": -0.6}, "La 4f": {"electrons_per_atom": 0.2, "centre_eV": -1.53, "lower_mark_eV": -4.6, "upper_mark_eV": -0.2}, "Ga 4s": {"electrons_per_atom": 1.1, "centre_eV": -6.96, "lower_mark_eV": -9.4, "upper_mark_eV": -2.6}, "Ga 4p": {"electrons_per_atom": 2.4, "centre_eV": -3.06, "lower_mark_eV": -7.0, "upper_mark_eV": -0.9}, "Al 3p": {"electrons_per_atom": 2.1, "centre_eV": -3.82, "lower_mark_eV": -8.1, "upper_mark_eV": -1.4}}, "states_at_the_fermi_level_per_eV_per_atom": 0.34, "mean_states_per_eV_per_atom_in_ranges_from_the_fermi_level": {"−1.5 to 0 eV": 0.29, "−0.3 to 0 eV": 0.29, "0 to 0.3 eV": 0.42, "0 to 1.5 eV": 0.68}, "shares_at_the_fermi_level_percent": {"La 5d": 35, "Ga 4p": 25, "Al 3p": 14, "La 4f": 7, "Ga 4s": 7, "the rest": 12}, "states_at_the_fermi_level_per_eV_per_atom_of_its_element": {"La 5d": 0.6, "La 4f": 0.13, "Ga 4s": 0.061, "Ga 4p": 0.21, "Al 3p": 0.16}}, "structure": {"cell": {"a": 4.438, "c": 10.693}, "sites": [["La", "2g", 0, 0.5, 0.2622], ["Mg", "1a", 0, 0, 0], ["Ga", "1c", 0.5, 0.5, 0.5], ["Ga", "1d", 0, 0, 0.5], ["Ga", "2g", 0, 0.5, 0.859], ["Al", "1b", 0.5, 0.5, 0], ["Al", "2g", 0, 0.5, 0.6261]], "relaxed_in": "r²SCAN", "starting_structure": "a calculated one from the Alexandria database"}, "ground_state": {"method": "r²SCAN", "program": "our DFT code", "energy_above_hull_meV_per_atom": 25, "magnetic_order": "none"}, "notes_on_the_results": {"notes": ["Within 1.5 eV of the Fermi level the density of states, per eV and atom and averaged over about 0.1 eV, is highest (1.37) at the upper end of that range. Within 1.5 eV of the Fermi level it is lowest (0.17) at −0.50 eV."]}, "run_times": {"this_property": ["Our DFT code, r²SCAN single point with density of states (10 atoms, 256 k-points, 1,350-point k-mesh for the density of states): 26 s on 16 vCPUs (AMD EPYC)."]}}